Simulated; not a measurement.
{"material": "ZnO with Mn on 8.33% of the cation sites, stress-free", "series": ["ZnO with 4 X on cation sites, in a cell of 48 formula units, stress-free: the element X changes", "ZnO with n Mn on cation sites, in a cell of 48 formula units, stress-free: the number n changes"], "method": "Plane-wave PAW DFT in our DFT code, with static nuclei, in a neutral periodic cell of 48 formula units, Zn44Mn4O48. Structures were searched with the learned potential PET-MAD, which also proposed the steps, and relaxed on r²SCAN+rVV10's forces at the k-point (¼, ¼, ¼). Values in r²SCAN, PBEsol and LDA are each relaxed again in that functional, on its own lattice, and HSE06's are single points on the r²SCAN+rVV10 structures. Energies, gaps and charges are taken on four k-points that include Γ, after a search for lower electronic states, which also tries spin in the main method, and in the others if the gap is narrow. A gap is between the last filled and the first empty level there, a defect's included. The smooth cutoff is centred at 570 eV, or 510 eV in HSE06. The cell's size and c/a are free, and it keeps its hexagonal or cubic shape. The cations are in one fixed quasi-random arrangement. The moments of Mn start high and parallel, and there is no Hubbard U. The search for lower states seldom changes that order, though opposed moments can lie lower, and by unlike amounts in different structures. Coordinations are Hoppe's effective ones, with their weighted bond lengths. The layered structure is the wurtzite's own cell, relaxed with each column's mean buckling held at zero, so it needn't be a minimum. Rock salt and zinc blende have a quasi-random arrangement of their own. Two cells' levels are lined up by the mean electrostatic potential at their O atoms. There is no vibrational, surface or interface energy.", "known_errors": ["The checks against measurements give mean differences, for r²SCAN+rVV10 unless another method is named. Our marks were set beforehand. A value's is in brackets, and changes between compositions or stresses have to be within 50% of their size, with 80% going the right way.", "The lattice constant a, against AlScN and GaScN films: 0.8% off on 13 values (mark 1%); the changes are 31% off; 9 of 9 go the right way. This met our marks.", "The ratio c/a, against AlScN, AlBN, GaScN and ZnMgO films: 0.9% off on 20 values (mark 1.5%); the changes are 33% off; 12 of 12 go the right way. This met our marks.", "The HSE06 gap, against AlScN, AlBN, AlYN and ZnMgO films: 12% off on 13 values (mark 10%); the changes are 39% off; 7 of 8 go the right way. This missed our marks.", "The dopant's share past which rock salt is lower than wurtzite, against where it first appears in films: 33% off on 4 values (mark 25%). This missed our marks. It's 49% against 35 to 40% in AlScN, 37% against 58% in ZnMgO, and 19% against 30% in AlCrN.", "Other dopants weren't checked, nor the effects of vacancies or strain.", "VASP's r²SCAN+rVV10 differs by 1% on 7 energies (of 339 meV per formula unit on average).", "In undoped crystals, on 33 energies (of 350 meV per formula unit on average), the differences from the RPA are 3% for r²SCAN+rVV10, 5% for r²SCAN, 9% for PBEsol, 6% for LDA and 4% for HSE06.", "A doped cell's stress-free phases are searched twice, the second time harder. So a lower form may remain.", "Another quasi-random arrangement of the dopants changed 36 energies between phases by 5% on average, and 27 meV per formula unit at most."], "doubts": ["Some of these results are doubtful; see the notes after them."], "energy_over_the_wurtzite_phase_meV_per_formula_unit": {"layered hexagonal (held flat)": {"r²SCAN+rVV10": 98.9, "r²SCAN": 110.3, "PBEsol": 113.1, "LDA": 115.3, "HSE06": 121.9, "methods_agree_on_the_sign": "yes"}, "rock salt": {"r²SCAN+rVV10": 135.0, "r²SCAN": 188.7, "PBEsol": 208.9, "LDA": 202.6, "HSE06": 242.8, "methods_agree_on_the_sign": "yes"}, "zinc blende": {"methods_agree_on_the_sign": "yes"}}, "lowest_of_these": {"r²SCAN+rVV10": "wurtzite", "r²SCAN": "wurtzite", "PBEsol": "wurtzite", "LDA": "wurtzite", "HSE06": "wurtzite"}, "changes": {"from": "ZnO, stress-free", "the layered hexagonal (held flat) phase's energy over the wurtzite phase's, in meV per formula unit": {"r²SCAN+rVV10": -8.7, "r²SCAN": -8.5, "PBEsol": -8.6, "LDA": -9.1, "HSE06": -9.3, "methods_agree_on_the_sign": "yes"}, "the rock salt phase's energy over the wurtzite phase's, in meV per formula unit": {"r²SCAN+rVV10": -16.7, "r²SCAN": -17.2, "PBEsol": -15.3, "LDA": -14.1, "HSE06": -20.6, "methods_agree_on_the_sign": "yes"}, "the zinc blende phase's energy over the wurtzite phase's, in meV per formula unit": {"r²SCAN+rVV10": -0.9, "r²SCAN": -0.7, "HSE06": 0.1, "methods_agree_on_the_sign": "too close to tell"}, "the wurtzite phase's gap, in eV": {"r²SCAN+rVV10": -1.14, "r²SCAN": -1.14, "PBEsol": -0.72, "LDA": -0.81, "HSE06": -0.94, "methods_agree_on_the_sign": "yes"}, "the wurtzite phase's last filled and first empty levels, in eV": {"HSE06": [0.9, -0.03]}}, "phases": {"wurtzite": {"search": "PET-MAD relaxed 51 starts, of which 51 kept this phase, and r²SCAN+rVV10 refined 2.", "r²SCAN+rVV10": {"a_A": 3.236, "c_A": 5.211, "c_over_a": 1.61, "mean_u": 0.3797, "least_and_most_buckling_of_a_column_A": [0.59, 0.64], "volume_per_cation_site_A3": 23.64, "by_element": {"Zn": {"coordination": 4.0, "bond_A": 1.968, "bader_charge_e": 1.29}, "Mn": {"coordination": 4.0, "bond_A": 2.031, "bader_charge_e": 1.43}, "O": {"coordination": 4.0, "bond_A": 1.972, "bader_charge_e": -1.3}}, "moment_muB": 20.0}, "r²SCAN": {"a_A": 3.246, "c_A": 5.227}, "PBEsol": {"a_A": 3.237, "c_A": 5.229}, "LDA": {"a_A": 3.194, "c_A": 5.169}, "gap_eV": {"r²SCAN+rVV10": 0.07, "r²SCAN": 0.12, "PBEsol": 0.0, "LDA": 0.0, "HSE06": 1.63}}, "layered hexagonal (held flat)": {"r²SCAN+rVV10": {"a_A": 3.428, "c_A": 4.446, "c_over_a": 1.297, "mean_u": 0.5, "least_and_most_buckling_of_a_column_A": [0.0, 0.0], "volume_per_cation_site_A3": 22.62, "by_element": {"Zn": {"coordination": 4.4, "bond_A": 2.027, "bader_charge_e": 1.31}, "Mn": {"coordination": 4.7, "bond_A": 2.094, "bader_charge_e": 1.47}, "O": {"coordination": 4.5, "bond_A": 2.032, "bader_charge_e": -1.32}}, "moment_muB": 20.0}, "r²SCAN": {"a_A": 3.434, "c_A": 4.473}, "PBEsol": {"a_A": 3.422, "c_A": 4.487}, "LDA": {"a_A": 3.383, "c_A": 4.424}, "gap_eV": {"r²SCAN+rVV10": 0.0, "r²SCAN": 0.01, "PBEsol": 0.0, "LDA": 0.0, "HSE06": 1.43}, "last_filled_and_first_empty_levels'_shifts_from_the_wurtzite_phase_eV": {"HSE06": [0.25, 0.06]}}, "rock salt": {"search": "PET-MAD relaxed 51 starts, of which 51 kept this phase, and r²SCAN+rVV10 refined 2.", "r²SCAN+rVV10": {"a_A": 4.268, "volume_per_cation_site_A3": 19.44, "by_element": {"Zn": {"coordination": 6.0, "bond_A": 2.13, "bader_charge_e": 1.33}, "Mn": {"coordination": 6.0, "bond_A": 2.175, "bader_charge_e": 1.48}, "O": {"coordination": 6.0, "bond_A": 2.133, "bader_charge_e": -1.35}}, "moment_muB": 20.0}, "r²SCAN": {"a_A": 4.281}, "PBEsol": {"a_A": 4.276}, "LDA": {"a_A": 4.224}, "gap_eV": {"r²SCAN+rVV10": 0.16, "r²SCAN": 0.18, "PBEsol": 0.0, "LDA": 0.0, "HSE06": 1.61}, "last_filled_and_first_empty_levels'_shifts_from_the_wurtzite_phase_eV": {"HSE06": [0.29, 0.27]}}, "zinc blende": {"search": "PET-MAD relaxed 51 starts, of which 51 kept this phase, and r²SCAN+rVV10 refined 2.", "r²SCAN+rVV10": {"a_A": 4.554, "volume_per_cation_site_A3": 23.61, "by_element": {"Zn": {"coordination": 4.0, "bond_A": 1.967, "bader_charge_e": 1.28}, "Mn": {"coordination": 4.0, "bond_A": 2.029, "bader_charge_e": 1.44}, "O": {"coordination": 4.0, "bond_A": 1.971, "bader_charge_e": -1.29}}, "moment_muB": 20.0}, "r²SCAN": {"a_A": 4.567}, "PBEsol": {"a_A": 4.559}, "LDA": {"a_A": 4.502}, "gap_eV": {"r²SCAN+rVV10": 0.01, "r²SCAN": 0.01, "PBEsol": 0.0, "LDA": 0.0, "HSE06": 1.36}, "last_filled_and_first_empty_levels'_shifts_from_the_wurtzite_phase_eV": {"HSE06": [0.15, -0.11]}}}, "r²SCAN+rVV10_structure_of_the_wurtzite_phase": {"cell_A": [[9.709, 0.0, 0.0], [0.0, 11.211, 0.0], [0.0, 0.0, 10.422]], "fractional_positions": {"Zn": "0.9996 0.0008 0.9999; 0.1662 0.2498 0.9995; 0.0006 0.1668 0.2506; 0.1648 0.4163 0.2482; 0.9982 0.0000 0.5002; 0.1647 0.2504 0.5007; 0.0002 0.1669 0.7497; 0.1656 0.4167 0.7520; 0.9993 0.5003 0.9998; 0.1658 0.7498 0.9998; 0.0006 0.6666 0.2503; 0.1652 0.9162 0.2480; 0.9977 0.4998 0.5004; 0.1644 0.7506 0.5000; 0.0004 0.6661 0.7494; 0.1653 0.9165 0.7519; 0.3330 0.9999 0.0004; 0.5003 0.2486 0.0017; 0.3320 0.1675 0.2489; 0.5007 0.4147 0.2489; 0.5017 0.2487 0.4986; 0.3327 0.1659 0.7514; 0.3324 0.5006 0.0027; 0.4995 0.7504 0.9979; 0.3325 0.6687 0.2487; 0.5002 0.9179 0.2484; 0.5009 0.7511 0.5022; 0.3319 0.6684 0.7512; 0.5007 0.9170 0.7515; 0.6672 0.0002 0.0000; 0.8334 0.2497 0.0000; 0.6677 0.1661 0.2500; 0.8346 0.4147 0.2500; 0.6685 0.9995 0.5001; 0.8333 0.2496 0.5000; 0.6678 0.1648 0.7500; 0.8352 0.4158 0.7504; 0.6678 0.4996 0.0001; 0.8346 0.7508 0.9984; 0.8346 0.9180 0.2498; 0.6692 0.4996 0.5008; 0.8341 0.7504 0.5014; 0.6680 0.6679 0.7501; 0.8344 0.9171 0.7501", "Mn": "0.3325 0.0000 0.4991; 0.5009 0.4154 0.7514; 0.3318 0.5009 0.4961; 0.6670 0.6671 0.2496", "O": "0.0002 0.0014 0.1890; 0.1659 0.2502 0.1886; 0.9994 0.1660 0.4401; 0.1601 0.4147 0.4371; 0.0004 0.0006 0.6898; 0.1671 0.2504 0.6904; 0.9999 0.1669 0.9390; 0.1665 0.4169 0.9414; 0.9990 0.5005 0.1891; 0.1657 0.7499 0.1887; 0.9990 0.6658 0.4399; 0.1608 0.9152 0.4371; 0.0004 0.4998 0.6898; 0.1659 0.7510 0.6895; 0.0001 0.6662 0.9387; 0.1661 0.9167 0.9412; 0.3324 0.0006 0.1904; 0.5004 0.2480 0.1907; 0.3323 0.1720 0.4379; 0.5054 0.4149 0.4389; 0.3327 0.9989 0.6946; 0.5003 0.2442 0.6879; 0.3333 0.1668 0.9408; 0.4993 0.4163 0.9465; 0.3333 0.5003 0.1929; 0.4960 0.7528 0.1867; 0.3334 0.6736 0.4379; 0.5051 0.9154 0.4376; 0.3289 0.5026 0.6921; 0.4999 0.7502 0.6918; 0.3326 0.6665 0.9406; 0.5003 0.9175 0.9406; 0.6676 0.0000 0.1892; 0.8341 0.2488 0.1894; 0.6680 0.1654 0.4394; 0.8334 0.4154 0.4393; 0.6674 0.9987 0.6896; 0.8333 0.2496 0.6897; 0.6668 0.1667 0.9395; 0.8337 0.4160 0.9396; 0.6678 0.4953 0.1888; 0.8385 0.7530 0.1873; 0.6670 0.6666 0.4451; 0.8336 0.9158 0.4392; 0.6719 0.5020 0.6898; 0.8347 0.7509 0.6908; 0.6671 0.6666 0.9403; 0.8335 0.9174 0.9393"}}, "notes_on_the_results": {"doubts": ["In r²SCAN+rVV10 the wurtzite phase has almost no gap, for which these k-points are few.", "In r²SCAN+rVV10 the layered phase has almost no gap, for which these k-points are few.", "In r²SCAN+rVV10 the zinc blende phase has almost no gap, for which these k-points are few."]}, "run_times": ["one phase's search with PET-MAD, and its r²SCAN+rVV10 relaxations in our DFT code (96 atoms): 227 s on 4 vCPUs (AMD EPYC).", "one phase's search with PET-MAD, and its r²SCAN+rVV10 relaxations in our DFT code, 5 runs (96 atoms): 139 to 198 s each on 8 vCPUs (AMD EPYC, AMD EPYC 9755, Intel Xeon 6975P-C, Intel Xeon Platinum 8488C).", "one route's r²SCAN+rVV10 relaxations and elastic bands in our DFT code, with starts and steps from PET-MAD (96 atoms): 1,767 s on 8 vCPUs (AMD EPYC 9755).", "r²SCAN+rVV10 single points in our DFT code, with a search for lower electronic states and Bader charges (96 atoms): 3,049 s on 8 vCPUs (AMD EPYC 9755).", "the phases, bands and saddle relaxed again in r²SCAN, in our DFT code, with steps from PET-MAD (96 atoms): 1,085 s on 8 vCPUs (AMD EPYC 9755).", "r²SCAN single points in our DFT code, with a search for lower electronic states (96 atoms): 2,077 s on 8 vCPUs (AMD EPYC 9755).", "the phases, bands and saddle relaxed again in PBEsol, in our DFT code, with steps from PET-MAD (96 atoms): 1,116 s on 8 vCPUs (AMD EPYC 9755).", "PBEsol single points in our DFT code, with a search for lower electronic states (96 atoms): 1,157 s on 8 vCPUs (AMD EPYC 9755).", "the phases, bands and saddle relaxed again in LDA, in our DFT code, with steps from PET-MAD (96 atoms): 1,274 s on 8 vCPUs (AMD EPYC 9755).", "LDA single points in our DFT code, with a search for lower electronic states (96 atoms): 762 s on 8 vCPUs (AMD EPYC 9755).", "HSE06 single points in our DFT code, with a search for lower electronic states (96 atoms): 117 s on one H100."]}